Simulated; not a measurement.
{"film": "amorphous Zn₂SiO₄", "guest": "Na", "method": "Plane-wave PAW DFT in our DFT code, at Γ, in fixed periodic cells with one added atom of the guest. Many starts were proposed by a learned potential, and r²SCAN found every structure here, with a cutoff of 330 eV, coarse grids and a held total spin. Energies are single points at those structures, with a free spin and the program's search for lower electronic states, in r²SCAN, r²SCAN+rVV10 and PBEsol at 570 eV, and in HSE06 and DD-PBE0 at 510 eV. (The cutoffs are smooth, and the program's warnings quote their upper ends, 10% higher.) Another method may prefer another site, spin or path than r²SCAN's. DD-PBE0 is PBE0 with 1/ε∞ of exact exchange, here 0.32. A full shell with a wide gap was tested for a magnetic state only in r²SCAN. There is no spin–orbit coupling, and no thermal or zero-point term. A cell's highest filled and lowest empty Kohn–Sham levels are given where they lie at the guest, shifted for its images, which can put them outside the gap.", "cells": "The film is modelled by 5 periodic cells, with no surface, which were chosen from 8 for a low energy and a wide gap. They were quenched from the melt, with springs to keep hot anions from pairing: 5 by the learned potential NEP89, under 1 GPa, at a median of about 8 K/ps. The learned potential PET-MAD-S 1.6 then annealed each briefly and kept whichever of 320 or more local disturbances lowered it, and r²SCAN+rVV10 relaxed it to zero stress. This record uses 2 of them.", "check_against_measurements": "We found no measured energy of solution or charge level to check these against. Ten ions' bonds in silica, two silicate glasses and As₂Se₃ were a mean of 3.7% from those in X-ray absorption, and mostly too long, which missed our mark of 3%. The measured ions have compensating charges nearby, which these lack, and six are in a glass of another composition.", "known_errors": "Cells scatter by a median 0.14 eV, and in 10 trials another seed's first search moved the stablest energy by a mean of 0.15 eV (each about 6% of a typical one), and at worst by 0.65 eV. In cells four times as large, 9 energies at charge +1 moved by a mean of 0.02 eV (about 1%), 16 at +2 by 0.10 eV (2%), and 10 at higher charges by 0.25 eV (5%), and at worst by 0.53 eV. About a tenth of charged sites have a potential that is centred away from the guest, and can be further off. VASP's r²SCAN, at the same structures, differed from 21 energies of solution by a mean of 0.04 eV (1.5%). A search twice as hard found a site over 0.1 eV lower for 16 of 81 charges, and ended that much higher for 3. Real films have rarer and deeper sites, and other defects, than a few small cells do, and their density may differ.", "film_alone": {"atoms_in_a_cell": {"O": 64, "Si": 16, "Zn": 32}, "density_g_per_cm3": 4.56, "r²SCAN_permittivity_at_Γ_as_a_median_of_three_cells": {"static": 9.92, "optical": 3.15}, "gap_at_Γ_eV": {"r²SCAN": 2.85, "r²SCAN+rVV10": 2.79, "PBEsol": 2.27, "HSE06": 4.15, "DD-PBE0": 5.62}}, "definitions": "An energy of solution is that of moving one atom from its own crystal (bcc Na, relaxed in each semilocal method on a dense mesh), or from the vacuum, to the lowest site found in a cell. Any electrons go to or from the middle of that method's gap. A real contact sets another Fermi level, and each eV higher adds the charge × 1 eV, so a negative energy needn't mean that the metal dissolves. A charge is the whole cell's, and needn't be the guest's oxidation state. Its images are corrected by Kumagai and Oba's scheme. Charges from 0 to +1 were tried. A learned potential relaxed over 100 starts in a cell, in its voids and its bonds, and at each charge r²SCAN relaxed the lowest few and some others. The guest replaces no atom, so a slow reaction with the film could end lower. A charge has values only if r²SCAN leaves no loose electron, hole or spin in the film in at least half of the cells, though the film's own bonds may take up or give a pair of electrons. A level under 0 or over the gap lies in a band. Two of the film's atoms count as bonded up to 0.33 Å over their covalent radii's sum, unless both are Si, Ge, B or P and they share two or more N, O or C neighbours. A bond is listed as broken or made only if their distance also changes by over 0.5 Å, and a metal's contacts with metals, Si or Ge aren't listed.", "stablest_charge_at_mid-gap": {"r²SCAN": "+1", "r²SCAN+rVV10": "+1", "PBEsol": "+1", "HSE06": "+1", "DD-PBE0": "+1"}, "its_mean_energy_of_solution_eV": {"from_its_crystal": {"r²SCAN": -3.0, "r²SCAN+rVV10": -3.13, "PBEsol": -2.9}, "from_the_free_atom": {"r²SCAN": -4.08, "r²SCAN+rVV10": -4.26, "PBEsol": -4.06, "HSE06": -4.05, "DD-PBE0": -4.24}}, "references'_moments_μB": {"the_free_atom": 1.0}, "methods_agree_on": {"the_sign_from_its_crystal": true, "the_sign_from_the_free_atom": true}, "by_charge": {"+1": {"mean_from_its_crystal_eV": {"r²SCAN": -3.0, "r²SCAN+rVV10": -3.13, "PBEsol": -2.9}, "mean_from_the_free_atom_eV": {"r²SCAN": -4.08, "r²SCAN+rVV10": -4.26, "PBEsol": -4.06, "HSE06": -4.05, "DD-PBE0": -4.24}, "r²SCAN_lowest_sites": {"cell 1": {"from_its_crystal_eV": -2.99, "charge_correction_in_that_eV": 0.11, "film's_bonds_changed": {"broken": {"Zn–O": 8, "Si–O": 1}, "made": {"Zn–O": 5, "Si–O": 1}}, "neighbours_Å": "O 2.29, O 2.49, O 2.50, O 2.57, O 2.61, O 2.69", "guest's_Bader_charge_e": 0.9, "cell's_moment_μB": 0, "atoms_within_3.6_Å_of_the_guest_xyz": "O 1.31 1.41 -1.24; O -2.38 0.23 0.67; O -0.29 -1.26 2.14; O 2.31 -0.97 0.58; O -1.10 0.57 -2.30; O 0.53 -2.63 -0.15; Si 2.03 -2.09 -0.54; Zn -2.66 0.23 -1.31; O -1.00 1.64 2.43; Si -2.22 1.72 1.33; Zn 1.70 -1.28 2.40; O 2.07 -1.51 -2.04; O -1.92 2.71 0.06; Zn 2.41 0.36 -2.46"}, "cell 2": {"from_its_crystal_eV": -3.01, "charge_correction_in_that_eV": 0.06, "film's_bonds_changed": {"broken": {"Zn–O": 26}, "made": {"Zn–O": 20}}, "neighbours_Å": "O 2.17, O 2.28, O 2.30, O 2.50, O 2.51, O 2.69, Zn 3.37", "guest's_Bader_charge_e": 0.88, "cell's_moment_μB": 0, "atoms_within_3.6_Å_of_the_guest_xyz": "O 0.84 1.31 -1.51; O -0.04 -2.26 0.31; O -2.29 -0.13 -0.25; O 2.39 -0.72 0.04; O 1.46 1.13 1.70; O -1.59 0.26 2.16; Si 2.48 -0.15 1.57; Zn -0.18 1.34 2.70; Si -2.92 0.21 1.25; Si 0.35 2.84 -1.46; Zn 1.86 -2.64 0.01; Si -1.11 -3.08 -0.62; Zn -0.41 -0.94 -3.21; Zn 0.36 -2.53 2.26; Si -2.94 0.09 -1.72; O -1.22 -2.45 -2.11; O 1.95 -1.38 2.51; Zn 2.15 0.63 -2.65; O -1.89 0.24 -2.93; O 1.48 -1.28 -2.97"}}}}, "charges_with_no_value": {"0": "In r²SCAN an electron lies in the film, away from the guest, in most or all of the cells."}, "doubts": ["Some of these results are doubtful; see the notes after them."], "notes_on_the_results": {"doubts": ["At charge +1 in cell 2, the film ends 0.88 eV lower in r²SCAN once the guest is taken out again, and that gain isn't counted."]}, "run_times": ["the guest's starting places, by geometry alone, 2 runs: 8 to 9 s each on 4 vCPUs (AMD EPYC).", "relaxations with a learned potential, and not DFT, 8 runs (113 atoms): 6 to 28 s each on one shared H100.", "relaxations at each charge, in r²SCAN at the searches' cutoff, in our DFT code, 2 runs (113 atoms): 350 to 608 s each on 8 vCPUs (AMD EPYC).", "single points in r²SCAN, then r²SCAN+rVV10, then PBEsol, with the search for lower states, in our DFT code, 4 runs (112 to 113 atoms): 65 to 391 s each on 8 vCPUs (AMD EPYC, Intel Xeon).", "single points in HSE06, then DD-PBE0, with the search for lower states, in our DFT code, 3 runs (112 to 113 atoms): 13 to 16 s each on one H200.", "relaxations of the film with the guest taken out, in r²SCAN at the searches' cutoff, in our DFT code, 2 runs (112 atoms): 64 to 184 s each on 4 vCPUs (AMD EPYC, Intel Xeon).", "single points in r²SCAN, with the search for lower states, in our DFT code, 2 runs (112 atoms): 135 to 191 s each on 8 vCPUs (Intel Xeon).", "relaxations at each charge, in r²SCAN at the searches' cutoff, in our DFT code: 6 s on 4 vCPUs (Intel Xeon).", "single points in HSE06, then DD-PBE0, with the search for lower states, in our DFT code (113 atoms): 14 s on one H100.", "the free atom in r²SCAN, in our DFT code (1 atoms): 24 s on 8 vCPUs (AMD EPYC).", "the free atom in r²SCAN+rVV10, in our DFT code (1 atoms): 30 s on 8 vCPUs (AMD EPYC).", "the free atom in PBEsol, in our DFT code (1 atoms): 10 s on 8 vCPUs (AMD EPYC).", "the free atom in HSE06, in our DFT code (1 atoms): 23 s on 8 vCPUs (AMD EPYC).", "the free atom in DD-PBE0, in our DFT code (1 atoms): 31 s on 8 vCPUs (AMD EPYC).", "the guest's own crystal, relaxed in r²SCAN, in our DFT code (1 atoms): 10 s on 8 vCPUs (AMD EPYC).", "the guest's own crystal, relaxed in r²SCAN+rVV10, in our DFT code (1 atoms): 10 s on 8 vCPUs (AMD EPYC).", "the guest's own crystal, relaxed in PBEsol, in our DFT code (1 atoms): 8 s on 8 vCPUs (AMD EPYC)."]}